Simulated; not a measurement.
{"series": "One layer on GaSe-type GaInSe₂ (Se–Ga–In–Se from the bottom), antiparallel, on a common lattice", "what_changes": "the upper layer", "about": "These values are gathered from the members' own records, and the series may have further members that aren't given here. A pair of members is compared in the methods that have both. The methods disagree on it if two put it in opposite orders, each by more than any stated margin, and it's otherwise too close to tell if one is within that margin. Signs are counted likewise. A percentage is null where the mean size is within the margin. Agreement between methods doesn't show that they're right.", "quantities": [{"quantity": "the barrier to sliding out of the lower hollow, in meV per cell"}, {"quantity": "the binding energy, in meV/Å²"}, {"quantity": "the spacing in the lower hollow, in Å", "methods_and_checks": ["Plane-wave PAW DFT in VASP, for free-standing layers with static nuclei, each in its method's own structure. Any values in HSE06 or the RPA are instead single points on the r²SCAN+rVV10 structures. Each layer's type of structure is assumed, and it may never have been made in that form. r²SCAN+rVV10's steps are 10% off measured ones in bilayers and 20% in thicker stacks, for BN and dichalcogenides. It puts MoS₂'s above those of WS₂, MoSe₂ and WSe₂, where the one study of all four puts it lowest. Barriers, binding energies and gaps weren't checked against measurements, and the one wall's width that was is 51% too large. "], "members": [{"member": "GaSe-type GaInSe₂ (Se–Ga–In–Se from the bottom)", "note": "Its own record lists a doubt.", "r²SCAN+rVV10": 3.242, "LDA": 2.928}, {"member": "GaSe-type GaInSe₂ (Se–In–Ga–Se from the bottom)", "note": "Its own record lists a doubt.", "r²SCAN+rVV10": 3.212, "LDA": 2.992}], "agreement": {"margin": 0.005, "all methods": {"on_each_member's_sign": {"agree": 2, "disagree": 0}, "on_each_pair's_order": {"agree": 0, "disagree": 1}}, "LDA against r²SCAN+rVV10": {"on_each_member's_sign": {"agree": 2, "disagree": 0}, "on_each_pair's_order": {"agree": 0, "disagree": 1}, "mean_difference": -0.267, "mean_absolute_difference_as_percent_of_the_mean_size": 8.3, "mean_absolute_difference_in_changes_between_members_as_percent_of_their_mean_size": 313.3}}}, {"quantity": "the gap in the hollow that is lower in r²SCAN+rVV10, in eV", "methods_and_checks": ["Plane-wave PAW DFT in VASP, for free-standing layers with static nuclei, each in its method's own structure. Any values in HSE06 or the RPA are instead single points on the r²SCAN+rVV10 structures. Each layer's type of structure is assumed, and it may never have been made in that form. r²SCAN+rVV10's steps are 10% off measured ones in bilayers and 20% in thicker stacks, for BN and dichalcogenides. It puts MoS₂'s above those of WS₂, MoSe₂ and WSe₂, where the one study of all four puts it lowest. Barriers, binding energies and gaps weren't checked against measurements, and the one wall's width that was is 51% too large. "], "members": [{"member": "GaSe-type GaInSe₂ (Se–Ga–In–Se from the bottom)", "note": "Its own record lists a doubt.", "r²SCAN+rVV10": 1.486, "LDA": 1.065, "HSE06": 1.866}, {"member": "GaSe-type GaInSe₂ (Se–In–Ga–Se from the bottom)", "note": "Its own record lists a doubt.", "r²SCAN+rVV10": 1.556, "LDA": 1.1, "HSE06": 1.938}], "agreement": {"margin": 0.02, "all methods": {"on_each_member's_sign": {"agree": 2, "disagree": 0}, "on_each_pair's_order": {"agree": 1, "disagree": 0}}, "LDA against r²SCAN+rVV10": {"on_each_member's_sign": {"agree": 2, "disagree": 0}, "on_each_pair's_order": {"agree": 1, "disagree": 0}, "mean_difference": -0.439, "mean_absolute_difference_as_percent_of_the_mean_size": 28.8, "mean_absolute_difference_in_changes_between_members_as_percent_of_their_mean_size": 50.0}, "HSE06 against r²SCAN+rVV10": {"on_each_member's_sign": {"agree": 2, "disagree": 0}, "on_each_pair's_order": {"agree": 1, "disagree": 0}, "mean_difference": 0.381, "mean_absolute_difference_as_percent_of_the_mean_size": 25.0, "mean_absolute_difference_in_changes_between_members_as_percent_of_their_mean_size": 2.9}}}]}